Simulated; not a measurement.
{"formula": "Sr2Mg4GaSn3", "space_group": "P-4m2", "property": "Bader charges", "method": {"name": "r²SCAN, with Bader's analysis of the density", "program": "our DFT code", "known_error": "In our tests on over 100 crystals, our DFT code's and VASP's mean charges of an element differed by 0.01 e in the median, and by about 0.3 e at most, in perchlorates, where our DFT code's match a calculation with all the electrons."}, "notes": ["Sites are numbered by element in the order of the structure's list, and are given only where an element's atoms differ by 0.05 e or more.", "A Bader charge is not an oxidation state: in a salt it's usually smaller, and in an alloy it also counts how the atoms share the space.", "Our own script averages the atoms' charges, and gives any maximum of the density on a bond between two like atoms of a non-metal or metalloid to those atoms.", "Electrons between the atoms, as in an electride, count as an atom's unless the density has a maximum there.", "The values leave out spin–orbit coupling."], "values": {"mean_charges_e": {"Sr": 1.38, "Mg": 1.44, "Ga": -1.32, "Sn": -2.41}, "charges_of_unlike_sites_e": {"Mg1": 1.47, "Mg2": 1.47, "Mg3": 1.41, "Sn1": -1.72, "Sn2": -2.75}, "mean_basin_volumes_Å3": {"Sr": 22.1, "Mg": 8.2, "Ga": 35.5, "Sn": 52.4}}, "structure": {"cell": {"a": 4.702, "c": 12.209}, "sites": [["Sr", "2g", 0, 0.5, 0.2578], ["Mg", "1a", 0, 0, 0], ["Mg", "1b", 0.5, 0.5, 0], ["Mg", "2g", 0, 0.5, 0.6301], ["Ga", "1c", 0.5, 0.5, 0.5], ["Sn", "1d", 0, 0, 0.5], ["Sn", "2g", 0, 0.5, 0.8585]], "relaxed_in": "r²SCAN", "starting_structure": "a calculated one from the Alexandria database"}, "ground_state": {"method": "r²SCAN", "program": "our DFT code", "energy_above_hull_meV_per_atom": 42, "magnetic_order": "none"}, "run_times": {"this_property": ["Our DFT code, r²SCAN single point with Bader charges (10 atoms, 324 k-points): 34 s on 4 vCPUs (AMD EPYC)."]}}